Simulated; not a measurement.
{"formula": "PtTeSe4", "space_group": "C2/m", "property": "point defect", "of": {"defect": "Sb on Te's site"}, "method": {"name": "DD-RSH-CAM supercell at one k-point, with the atoms held where r²SCAN+rVV10 left them after a search in PBEsol, and corrected for its size", "program": "VASP 6.6.1, with our DFT code for the band gap and the permittivities, and pydefect 0.10.1 for the correction", "known_error": "Seventeen donors' levels were 0.19 eV from measured ones on average, but the six deeper than 0.1 eV were 0.4 off and the worst 1.7."}, "notes": ["Charges from +1 to −1 were calculated, in a supercell of 48 atoms whose images lie 10.1 Å apart. There, at one mean-value k-point, away from Γ, VASP relaxed eight defect structures with PBEsol, and then, with r²SCAN+rVV10, the best at each charge that the defect held. A relaxation stops, often at its first step in the second functional, once it is predicted to gain under 4 meV more in the first or 8 meV in the second, and that gain is counted. One that runs out of steps may have up to 50 meV left. The size correction (after Kumagai and Oba) uses a static permittivity of 13 to 63 by axis, from our DFT code's perturbation theory with r²SCAN. That functional gives this crystal a direct gap of only 0.40 eV, so the permittivity is a rough one, from a coarse k-mesh that avoids the points of high symmetry.", "Only the nearest neighbours are listed, so longer bonds may be left out.", "The remaining notes are on the crystal's structure and ground state.", "Without spin–orbit coupling, a narrow gap in r²SCAN+rVV10 of a compound of Sb, Te, Hg or Tl can be too wide as well as too narrow."], "caution": "Some of these results are doubtful; see the notes after them.", "values": {"host_band_gap_eV": 0.32, "stable_charges": [1, 0, -1], "transition_levels": [{"charges": "+1/0", "above_valence_band_eV": 0.2, "below_conduction_band_eV": 0.12}, {"charges": "0/-1", "above_valence_band_eV": 0.31, "below_conduction_band_eV": 0.01}]}, "structure": {"cell": {"a": 12.075, "b": 3.797, "c": 6.588, "beta": 101.02}, "sites": [["Pt", "2a", 0, 0, 0], ["Te", "2d", 0, 0.5, 0.5], ["Se", "4i", 0.1329, 0, 0.3474], ["Se", "4i", 0.3791, 0, 0.0923]], "relaxed_in": "r²SCAN+rVV10", "starting_structure": "a calculated one from the Open Quantum Materials Database"}, "ground_state": {"method": "r²SCAN+rVV10", "program": "our DFT code", "energy_above_hull_meV_per_atom": 63, "magnetic_order": "none"}, "notes_on_the_results": {"notes": ["VASP then ran DD-RSH-CAM on three of the defect's structures and on the perfect cell, with the atoms held. Those are the states that were stable in r²SCAN or might become so, and the hybrid hasn't tested any other charge. The valence-band top is the perfect cell's highest level, moved by r²SCAN's step from its k-point to the true top, and the gap of 0.3 eV is DD-RSH-CAM's by our DFT code. These values leave out spin–orbit coupling, which widens the ground state's gap by 0.02 eV. DD-RSH-CAM's share of exact exchange falls from 100% at short range to 5% at long range, which is the inverse of the crystal's electronic permittivity, and is half way between at 0.4 Å. Where a band edge is made of d levels whose shell isn't full, DD-RSH-CAM's gap can be far too wide: by 1 to 3 eV in the monoxides from MnO to NiO (Liu et al., 2020, J. Phys.: Condens. Matter 32, 015502). In our tests it is 0.7 eV too wide in TiO₂, whose shell is empty, and in LiCoO₂, whose cobalt has no moment, it is 6.5 eV where HSE06 gives 4.2.", "As the Fermi level rises through the gap, the defect's charge goes from +1 to 0, then −1. (+1/0) lies 0.20 eV above the valence-band top and 0.12 eV below the conduction-band bottom. (0/−1) lies 0.31 eV above the valence-band top and 0.01 eV below the conduction-band bottom.", "Counting from the valence-band top, the study from r²SCAN+rVV10's energies, in HSE06's gap of 0.4 eV, has (+1/0) at 0.10 eV; (0/−1) at 0.24 eV. That puts (+1/0) 0.33 eV and (0/−1) 0.18 eV below HSE06's conduction-band bottom. Not all of that study's levels are settled.", "At a charge of −1, it has 6 Se at 2.80 to 2.84 Å, where Te had 6 Se at 2.80 Å. At a charge of 0, with one unpaired electron and 69% of the atoms' spin on six Se and one Sb, it has 6 Se at 2.77 Å, where Te had 6 Se at 2.80 Å. At a charge of +1, it has 6 Se at 2.71 Å, where Te had 6 Se at 2.80 Å.", "This method has missed carriers that trap themselves on low-spin Co in its oxides, so it may miss one on Pt here, and a level near a band edge may in truth be deeper. Not every starting structure settled in the search for a distortion that traps a hole at a charge of −1, so a lower state at a charge of 0 may have been missed.", "The charge 0 is stable by only 0.05 eV, which is within this method's error, so it may not be stable at all. The level (0/−1) lies so near the conduction-band bottom that the charge −1 may not be stable.", "The remaining notes are on the crystal's structure and ground state.", "The crystal's relaxation began in space group P-1 with 6 atoms in the primitive cell, and ended within 0.03 Å of the higher symmetry of space group C2/m."]}, "run_times": {"this_property": ["Our DFT code, r²SCAN DFPT permittivity and Born charges with their ground state, 2 runs (6 atoms): 91 s (72 k-points) and 16 min (288 k-points, 2,160-point k-mesh for the field's response in a reduced basis, 5,376-point k-mesh for the sum of the electric susceptibility) on 16 vCPUs.", "Our DFT code, RPA@r²SCAN dielectric matrix at one q-point with its ground state (6 atoms, 4 k-points, 1,331 empty bands, 150 eV screening cutoff): 26 s on 16 vCPUs (Intel Xeon).", "Our DFT code, DD-RSH-CAM single point, 2 runs (6 atoms, 112 k-points): 98 s to 2.3 min each on 16 vCPUs.", "Our DFT code, DD-RSH-CAM's screened stand-in single point with band energies, 3 runs (6 atoms, 112 k-points): from 3.1 min (bands at 9 k-points) to 4.9 min (bands at 15 k-points) on 16 vCPUs (Intel Xeon), summing to 12 min.", "Our DFT code, r²SCAN single point, 2 runs (6 atoms): 6 s (72 k-points) and 15 s (288 k-points) on 4 vCPUs (AMD EPYC).", "Our DFT code, r²SCAN single point with band energies (6 atoms, 160 k-points, bands at 390 k-points): 10 s on 16 vCPUs (AMD EPYC).", "Our DFT code, r²SCAN single point with band energies, 2 runs (6 atoms, 160 k-points): 14 s (bands at 91 k-points) and 14 s (bands at 90 k-points) on 4 vCPUs (AMD EPYC).", "Our DFT code, HSE06 single point with band energies, 3 runs (6 atoms, 112 k-points): from 3.0 min (bands at 9 k-points) to 4.0 min (bands at 14 k-points) on 16 vCPUs (AMD EPYC), summing to 10 min.", "Our DFT code, HSE06 single point (6 atoms, 112 k-points): 87 s on 16 vCPUs (AMD EPYC).", "Our DFT code, r²SCAN single point with band energies (6 atoms, 128 k-points, bands at 4 k-points): 10 s on 4 vCPUs (AMD EPYC).", "Our DFT code, r²SCAN DFPT Γ-point phonons with their ground state (6 atoms, 72 k-points): 4.5 min on 16 vCPUs (AMD EPYC).", "pydefect, finite-size charge corrections, 10 runs: 2 to 4 s each on 4 vCPUs, summing to 27 s.", "Its runs, timed or not, include those on the perfect crystal, and the semilocal search for the defect's structures."]}}